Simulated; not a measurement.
{"formula": "Sr2AuAl4Si3", "space_group": "P-4m2", "property": "orbital make-up of the electronic states", "method": {"name": "r²SCAN, with Löwdin's projections of the states", "program": "our DFT code", "known_error": "In our tests on 61 crystals, our DFT code and VASP agreed within 0.05 eV on a centre and 1 point on a share nine times in ten, but another choice of orbitals often changes a share by 10 to 60% of itself, and typically moves a centre by 0.1 eV, or by 0.3 for an early metal's d and 0.7 for a metal's p."}, "notes": ["Our DFT code projects the states on free atoms' orbitals, made orthogonal by Löwdin's method, and our own script averages over energy, so counts and shares are approximate.", "A shell's centre is the mean energy of the middle 80% of its filled states, over all its element's atoms, and its marks are the means around their 10% and 90% points. Its count includes its share of the bonds, so a formally empty shell has one too.", "Energies are from the Fermi level, and states are counted down to −12 eV, or −17 for Al 3p and Si 3p. A shell may have gaps between its marks, so its centre is a mean and needn't be a level. Weight in a distant band can pull a mark far out, and the centre too.", "Densities of states are of both spins, and are converged to about 5%, except beside narrow peaks and in dips. Those at the Fermi level are averaged over about 0.1 eV, so beside a steep edge they take in its tail.", "The rest of the states lies in shells that aren't named, such as most elements' outer s, or in no orbital, as between the atoms. Most metals' empty p shells aren't projected on, so their neighbours' counts and shares take in part of that weight.", "The empty d shell of Sr is projected on for the shares, and not for the counts.", "The d shell of Sr is wide enough to take in part of the neighbours' states, so its weight at the Fermi level can be too high.", "These states are calculated without spin–orbit coupling, which would split Au 5d."], "values": {"filled_shells": {"Au 5d": {"electrons_per_atom": 9.6, "centre_eV": -5.62, "lower_mark_eV": -6.6, "upper_mark_eV": -4.1}, "Al 3p": {"electrons_per_atom": 2.2, "centre_eV": -4.24, "lower_mark_eV": -9.4, "upper_mark_eV": -0.9}, "Si 3p": {"electrons_per_atom": 3.2, "centre_eV": -3.73, "lower_mark_eV": -6.8, "upper_mark_eV": -1.5}}, "states_at_the_fermi_level_per_eV_per_atom": 0.26, "mean_states_per_eV_per_atom_in_ranges_from_the_fermi_level": {"−1.5 to 0 eV": 0.29, "−0.3 to 0 eV": 0.22, "0 to 0.3 eV": 0.27, "0 to 1.5 eV": 0.45}, "shares_at_the_fermi_level_percent": {"Al 3p": 33, "Sr 4d": 21, "Si 3p": 14, "Au 5d": 2, "the rest": 30}, "states_at_the_fermi_level_per_eV_per_atom_of_its_element": {"Sr 4d": 0.27, "Au 5d": 0.057, "Al 3p": 0.22, "Si 3p": 0.12}}, "structure": {"cell": {"a": 4.496, "c": 10.246}, "sites": [["Sr", "2g", 0, 0.5, 0.2428], ["Au", "1a", 0, 0, 0], ["Al", "1c", 0.5, 0.5, 0.5], ["Al", "1d", 0, 0, 0.5], ["Al", "2g", 0, 0.5, 0.8767], ["Si", "1b", 0.5, 0.5, 0], ["Si", "2g", 0, 0.5, 0.6256]], "relaxed_in": "r²SCAN", "starting_structure": "a calculated one from the Alexandria database"}, "ground_state": {"method": "r²SCAN", "program": "our DFT code", "energy_above_hull_meV_per_atom": 111, "magnetic_order": "none"}, "notes_on_the_results": {"notes": ["Within 1.5 eV of the Fermi level the density of states, per eV and atom and averaged over about 0.1 eV, is highest (0.64) at +1.35 eV. Within 1.5 eV of the Fermi level it is lowest (0.20) at −0.30 eV."]}, "run_times": {"this_property": ["Our DFT code, r²SCAN single point with density of states, 2 runs (10 atoms, 256 k-points, 1,575-point k-mesh for the density of states): 15 to 16 s each on 16 vCPUs (AMD EPYC).", "Of these, the runs added for the analysis of the shells (methods run: r²SCAN) used 4.3 vCPU-minutes.", "Of these, the runs added for the analysis of the Fermi level (methods run: r²SCAN) used 4.0 vCPU-minutes.", "A calculation may also rest on runs that weren't added for it."]}}